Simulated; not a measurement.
{"material": "A free film of rutile (P4₂/mnm) TiO2 with (110) faces, 4 layers of cations thick, in a 2×1 cell, at its crystal's own lattice, with 2 × (O added as a peroxide) on each face of the cell", "series": ["A free film of rutile (P4₂/mnm) TiO2 with (110) faces, 4 layers of cations thick, in a 2×1 cell, at its crystal's own lattice, with both faces ended alike. What changes is the ending.", "A free film of a compound in the phase rutile (P4₂/mnm) with (110) faces, 4 layers of cations thick, in a 2×1 cell, at its crystal's own lattice, with 2 × (O added as a peroxide) on each face of the cell. What changes is the compound."], "method": "Plane-wave PAW DFT in VASP 6.6.1, with static nuclei and a 600 eV cutoff, on a neutral periodic film of Ti16O36 with 14 Å of vacuum and a dipole correction. It was cut from the crystal's r²SCAN+rVV10 structure (indexed on a cell of 4.584, 4.584 and 2.951 Å at 90.0°, 90.0° and 90.0°), with a face of 5.901 × 6.483 Å at 90.0°. Energies are on a 2×1 k-mesh that is shifted off Γ. Levels are on a 2×2 one with Γ, which can miss a band's edge, and so are HSE06's energies, as differences from r²SCAN+rVV10's. One-shot HSE06 is HSE06's energy and levels on r²SCAN+rVV10's orbitals, without self-consistency. There is no vibrational energy, substrate or electrode. The learned potential PET-MAD, with an electrostatic term of ours, relaxed 410 arrangements of a face on 1 cut of the crystal, with the inside held, and then 48 whole films. It also relaxed 3 starts made from the forms that like films take at another thickness or strain, in a smaller cell or in a like compound. With steps from PET-MAD, r²SCAN+rVV10 relaxed 2 structures, and this is the lowest that keeps the phase. The others ended +0.05 eV from it. No larger cell was searched, and no other phase unless this film or a like one fell into it. Its cations were cut only as they can be in the face's smallest cell. Every atom was free, with no symmetry. The other functionals' values are single points on that structure and on its crystal's. By our own marks, a film keeps its phase if at most a twentieth of its middle layers' bonds break, as few are new, and as vectors they lie within 0.35 Å of the crystal's on average. A bond that moves by over 1.2 Å counts as broken.", "known_errors": ["We have no measured energy for this sort of ending.", "The crystals' ionisation energies in HSE06, one-shot or self-consistent, against 9 from photoemission on oxides and GaN: 7% off on average (our mark is 10%), and 3 are too large in size; the changes between them are 71% off (mark 50%), and 24 of 27 go the right way. This missed our marks.", "A search with twice the effort, from another seed, found a lower form, by over 0.02 J/m², in 3 of 34 films with an ending or moved ions that keep their phase. The largest gain was 0.09 J/m², or 8% of their mean surface energy.", "The records give the forms so found, but a film with no such start may have missed as much.", "In PBEsol, Quantum ESPRESSO's energies for each area differ from VASP's by 1.1% on average, in 82 of our bare films.", "On average over the 83 of our bare TiO2 films that had both, one-shot HSE06 differs from self-consistent HSE06 by 1.2% in the energy for each area, -0.04 eV (-0.4%) in the ionisation energy and +0.40 eV (+10.1%) in the gap.", "All these functionals put the anatase, brookite and α-PbO₂-type crystals under rutile, but calorimetry has the first two 27 and 7 meV per cation over it (Ranade et al., 2002), so comparisons of TiO2's phases are biased against rutile."], "thickness_at_the_crystal's_density_nm": 1.3, "r²SCAN+rVV10_phase": "Of the 60 bonds that its middle has as cut, it has broken 0, and it has made 0 new. As vectors they lie 0.15 Å from the crystal's. The coordination there is 5.8. So it keeps its phase.", "energies": {"about": "The film's energy over that of its crystal and the gases, for the area of its two faces, so it's their mean. The cell takes up 2 O2, as free molecules at 0 K.", "surface_energy_J_per_m2": {"r²SCAN+rVV10": 1.57, "r²SCAN": 1.448, "PBEsol": 1.148, "LDA": 1.085, "one-shot HSE06": 1.502, "HSE06": 1.497, "spread_as_percent_of_the_main_value": 31}, "the_compound's_usual_phase": "rutile (P4₂/mnm)", "the_film's_energy_over_that_phase's_crystal_and_the_gases_meV_per_cation": {"r²SCAN+rVV10": 468.6, "r²SCAN": 432.2, "PBEsol": 342.8, "LDA": 323.7, "one-shot HSE06": 448.3, "HSE06": 446.7}, "coverage": "5.23 × (O added as a peroxide) per nm²", "energy_of_the_change_from_the_bare_film_eV": {"for": "each (O added as a peroxide)", "r²SCAN+rVV10": 0.879, "r²SCAN": 1.016, "PBEsol": 0.746, "LDA": 0.375, "one-shot HSE06": 1.241, "HSE06": 1.217, "methods_agree_on_the_sign": "yes"}}, "r²SCAN+rVV10_stress": {"about": "The film's stress beyond its crystal's, as the mean of its two faces. It's positive where a face would shrink, and x is along the cell's first axis.", "surface_stress_N_per_m": {"xx": -0.68, "yy": -0.04, "xy": 1.04}}, "levels_eV": {"the_top's_vacuum_over_the_bottom's": {"r²SCAN+rVV10": 0.0, "r²SCAN": 0.0, "PBEsol": 0.0, "LDA": 0.0, "HSE06": 0.0}, "about_the_edges": "Against the vacuum beside each face. The film's own edges are its last filled and first empty levels, wherever in the film they lie. The crystal's edges are those of the bulk, placed by the mean potential at the middle layers' cations, so they leave out surface states and confinement.", "the_film's_own_edges": {"r²SCAN+rVV10": {"top": {"ionisation_energy": 7.98, "electron_affinity": 5.48}, "bottom": {"ionisation_energy": 7.98, "electron_affinity": 5.48}, "gap": 2.51}, "one-shot HSE06": {"top": {"ionisation_energy": 8.73, "electron_affinity": 4.57}, "bottom": {"ionisation_energy": 8.73, "electron_affinity": 4.57}, "gap": 4.15}, "HSE06": {"top": {"ionisation_energy": 8.82, "electron_affinity": 5.1}, "bottom": {"ionisation_energy": 8.82, "electron_affinity": 5.1}, "gap": 3.72}}, "the_crystal's_edges": {"r²SCAN+rVV10": {"top": {"ionisation_energy": 7.74, "electron_affinity": 5.54}, "bottom": {"ionisation_energy": 7.74, "electron_affinity": 5.54}, "gap": 2.2}, "one-shot HSE06": {"top": {"ionisation_energy": 8.41, "electron_affinity": 4.61}, "bottom": {"ionisation_energy": 8.41, "electron_affinity": 4.61}, "gap": 3.81}, "HSE06": {"top": {"ionisation_energy": 8.52, "electron_affinity": 5.15}, "bottom": {"ionisation_energy": 8.52, "electron_affinity": 5.15}, "gap": 3.37}}, "change_in_the_crystal's_ionisation_energy_from_the_bare_film_as_the_faces'_mean": {"r²SCAN+rVV10": 0.27, "one-shot HSE06": 0.26, "HSE06": 0.31, "methods_agree_on_the_sign": "yes"}, "a_triplet's_energy_over_this_state_in_r²SCAN+rVV10": "about 2.9. "}, "r²SCAN+rVV10_structure": {"about": "Coordinations are Hoppe's effective ones, with their weighted bond lengths. An anion's charge is Bader's, with its hydrogens'. A face's anions are those down to 1.2 Å under its outer layer of cations.", "space_group_within_0.05_A": "P-1", "its_cut_leaves_two_like_faces": true, "the_crystal": {"coordination": 6.0, "bond_A": 1.954, "bader_charge_e": 2.37, "anions": ["8 O on 3 cations at 1.95 Å, -1.19 e"]}, "layers_of_cations_from_the_top": {"coordination": [5.9, 5.8, 5.8, 5.9], "bond_A": [1.955, 1.95, 1.95, 1.955], "bader_charge_e": [2.29, 2.36, 2.36, 2.29]}, "spacings_between_them_A": [3.233, 3.287, 3.233], "their_changes_from_the_crystal's_percent": [-0.2, 1.4, -0.2], "each_face's_anions_and_any_foreign_ones_inside": {"top": ["1 O on 2 cations at 1.81 Å, -1.01 e", "3 O on 3 cations at 1.95 Å, -1.17 e", "3 O of a peroxide on 2 cations at 2.06 Å, -0.56 e", "1 O of a peroxide on 3 cations at 2.12 Å, -0.67 e"], "bottom": ["1 O on 2 cations at 1.81 Å, -1.01 e", "3 O on 3 cations at 1.95 Å, -1.17 e", "3 O of a peroxide on 2 cations at 2.06 Å, -0.56 e", "1 O of a peroxide on 3 cations at 2.12 Å, -0.67 e"]}, "cell_A": [[5.901, 0.0, 0.0], [0.0, 6.483, 0.0], [0.0, 0.0, 26.6]], "fractional_positions": {"O": "0.5769 0.7929 0.7374; 0.4773 0.9948 0.7361; 0.9896 0.0135 0.7298; 0.7553 0.4299 0.7277; 0.2642 0.3320 0.6929; 0.2344 0.7118 0.6823; 0.7322 0.3076 0.6821; 0.7790 0.7067 0.6628; 0.4931 0.0131 0.6375; 0.9994 0.0319 0.6355; 0.4953 0.5059 0.6096; 0.0096 0.4742 0.6076; 0.2455 0.8061 0.5632; 0.7540 0.8066 0.5627; 0.7454 0.1976 0.5598; 0.2551 0.1964 0.5587; 0.5041 0.5077 0.5135; 0.9994 0.5048 0.5131; 0.0019 0.9946 0.4869; 0.4971 0.9917 0.4865; 0.7461 0.3031 0.4413; 0.2559 0.3018 0.4402; 0.2473 0.6928 0.4373; 0.7557 0.6934 0.4368; 0.9915 0.0252 0.3924; 0.5058 0.9935 0.3904; 0.0017 0.4675 0.3645; 0.5081 0.4863 0.3625; 0.2221 0.7926 0.3372; 0.2690 0.1917 0.3179; 0.7667 0.7876 0.3177; 0.7368 0.1673 0.3071; 0.2457 0.0695 0.2723; 0.0115 0.4858 0.2703; 0.5238 0.5045 0.2639; 0.4242 0.7065 0.2626", "Ti": "0.7428 0.9749 0.6909; 0.2207 0.0389 0.6848; 0.5063 0.5526 0.6821; 0.0085 0.5108 0.6756; 0.4995 0.0040 0.5681; 0.0000 0.0060 0.5624; 0.7471 0.5044 0.5584; 0.2563 0.5039 0.5582; 0.7456 0.9960 0.4420; 0.2548 0.9953 0.4414; 0.0013 0.4940 0.4376; 0.5018 0.4953 0.4319; 0.9925 0.9886 0.3244; 0.4948 0.9468 0.3179; 0.7805 0.4604 0.3152; 0.2584 0.5245 0.3091"}}, "run_times": ["a crystal's r²SCAN+rVV10 relaxation in VASP, with steps from PET-MAD, 2 runs (6 atoms): 218 to 370 s each on 8 vCPUs (AMD EPYC, Intel Xeon).", "a search of the faces with the learned potential PET-MAD, 5 runs (24 to 52 atoms): 127 to 359 s each on 16 vCPUs (AMD EPYC, Intel Xeon).", "a film's r²SCAN+rVV10 relaxation in VASP, with steps from PET-MAD (24 atoms): 396 s on 8 vCPUs (Intel Xeon).", "a film's r²SCAN+rVV10 relaxation in VASP, with steps from PET-MAD, 2 runs (52 atoms): 904 to 1,473 s each on 16 vCPUs (AMD EPYC, Intel Xeon).", "relaxations with the learned potential PET-MAD, 2 runs (52 atoms): 32 to 40 s each on 8 vCPUs (AMD EPYC).", "a film's single points in VASP, in r²SCAN+rVV10, r²SCAN, PBEsol and the LDA, with Bader's charges by critic2 (52 atoms): 889 s on 16 vCPUs (Intel Xeon).", "a film's r²SCAN+rVV10 single point in VASP, as a triplet (52 atoms): 2,307 s on 16 vCPUs (AMD EPYC).", "a film's one-shot HSE06 single point in VASP, after one in r²SCAN+rVV10, 2 runs (24 to 52 atoms): 349 to 997 s each on 16 vCPUs (AMD EPYC).", "a film's HSE06 single point in VASP, after one in r²SCAN+rVV10 (52 atoms): 7,683 s on 32 vCPUs (Intel Xeon).", "a crystal's single points in VASP, in r²SCAN+rVV10, r²SCAN, PBEsol and the LDA, with Bader's charges by critic2, 3 runs (6 to 12 atoms): 115 to 170 s each on 8 vCPUs (AMD EPYC).", "a crystal's one-shot HSE06 single point in VASP, after one in r²SCAN+rVV10, 3 runs (6 to 12 atoms): 105 to 351 s each on 8 vCPUs (AMD EPYC).", "a crystal's HSE06 single point in VASP, after one in r²SCAN+rVV10, 2 runs (6 to 12 atoms): 1,236 to 2,568 s each on 16 vCPUs (AMD EPYC).", "a crystal's HSE06 single point in VASP, after one in r²SCAN+rVV10 (6 atoms): 2,179 s on 32 vCPUs (AMD EPYC).", "a film's single points in VASP, in r²SCAN+rVV10, r²SCAN, PBEsol and the LDA, with Bader's charges by critic2 (24 atoms): 628 s on 8 vCPUs (AMD EPYC).", "a film's HSE06 single point in VASP, after one in r²SCAN+rVV10 (24 atoms): 3,894 s on 16 vCPUs (AMD EPYC).", "a crystal's r²SCAN+rVV10 relaxation in VASP, with steps from PET-MAD, 2 runs (12 to 24 atoms): 394 to 976 s each on 16 vCPUs (AMD EPYC, Intel Xeon).", "a molecule's r²SCAN+rVV10 relaxation in VASP, with steps from PET-MAD, and its single points in the other functionals (2 atoms): 832 s on 16 vCPUs (AMD EPYC)."]}